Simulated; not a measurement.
{"formula": "RbGdZnSe3", "space_group": "Cmcm", "property": "relaxed structure and formation energy", "method": {"name": "r²SCAN+rVV10", "program": "dft"}, "notes": ["A learned potential took the relaxation's first steps, and DFT finished it. No distortion of lower symmetry was looked for, except any that an order of spins or orbitals brings, so the crystal may be unstable against one.", "The hull is built from a list of measured and predicted phases of these elements, in the same method. Most of those were relaxed by a learned potential and then loosely by DFT, which in a few left the potential's cell as it was.", "A label such as Se1 counts that element's sites, in the structure's order.", "The formation energy is relative to bcc Rb, ferromagnetic hcp Gd, hcp Zn and trigonal Se.", "Our list of phases has no other structure of this formula, so none was compared.", "Its gap is called direct or indirect in the zone of the magnetic cell, which is twice as large as the crystal's primitive cell and folds its bands.", "The gap in r²SCAN+rVV10 is typically 20 to 30% too narrow, by our tests.", "r²SCAN+rVV10 can choose the wrong magnetic order, or give one to a crystal that really has none."], "values": {"formation_energy_eV_per_atom": -1.617, "energy_above_hull_meV_per_atom": 0, "cohesive_energy_eV_per_atom": 4.1, "band_gap_eV": 2.55, "gap_is_direct": true, "least_direct_gap_eV": 2.55, "density_g_per_cm3": 5.31, "volume_Å3_per_atom": 28.41, "magnetic_order": "antiferromagnetic", "kind_of_order_is_decided_in_this_method": true, "net_moment_μB_per_formula_unit": 0.0, "dimensions_of_bonding": 3, "is_polar": false, "nearest_neighbours_Å": {"Zn–Se": 2.42, "Gd–Se": 2.89, "Rb–Se": 3.44}, "neighbours": {"Rb": "8 Se (2 at 3.44, 4 at 3.52 and 2 at 3.86 Å) and 2 Zn at 3.85 Å", "Gd": "6 Se at 2.89 Å [GdSe₆ octahedron]", "Zn": "4 Se (2 at 2.42 and 2 at 2.56 Å) [ZnSe₄ tetrahedron, angles 108 to 116°]", "Se1": "2 Zn at 2.56 Å (108° apart), 2 Gd at 2.89 Å and 2 Rb at 3.44 Å", "Se2": "1 Zn at 2.42 Å, 2 Gd at 2.89 Å and 3 Rb (2 at 3.52 and 1 at 3.86 Å)"}, "shortest_distances_of_other_pairs_Å": {"Gd–Zn": 3.49}, "lowest_mixture_of_other_formulas": [{"formula": "RbGdSe2", "space_group": "R-3m", "share_of_atoms": 0.667, "formation_energy_eV_per_atom": -2.008, "structure_is_from": "the Materials Project"}, {"formula": "ZnSe", "space_group": "F-43m", "share_of_atoms": 0.333, "formation_energy_eV_per_atom": -0.828, "structure_is_from": "the Materials Project"}], "energy_above_that_mixture_meV_per_atom": -3}, "structure": {"cell": {"a": 4.148, "b": 14.98, "c": 10.975}, "sites": [["Rb", "4c", 0, 0.2567, 0.25], ["Gd", "4a", 0, 0, 0], ["Zn", "4c", 0, 0.5398, 0.25], ["Se", "4c", 0, 0.9399, 0.25], ["Se", "8f", 0, 0.3741, 0.5629]], "relaxed_in": "r²SCAN+rVV10", "before_relaxation": {"source": "a calculated one, made by putting other elements into a structure from the Materials Project or the Crystallography Open Database and relaxing it with the learned potential PET-OMat", "space_group": "Cmcm", "cell": {"a": 4.214, "b": 15.532, "c": 11.1}, "sites": [["Rb", "4c", 0, 0.2544, 0.25], ["Gd", "4a", 0, 0, 0], ["Zn", "4c", 0, 0.5354, 0.25], ["Se", "4c", 0, 0.9388, 0.25], ["Se", "8f", 0, 0.3795, 0.564]]}}, "notes_on_the_results": {"notes": ["Through its 6 Se, Gd shares edges with 2 Gd and 4 Zn, and corners with 2 Gd (Gd–Se–Gd 144°). Through its 4 Se, Zn shares edges with 4 Gd, and corners with 2 Zn (Zn–Se–Zn 108°). That count leaves out Rb.", "The relaxed crystal is itself among the listed phases, one from OQMD."], "on_the_method": {"known_error": "On compounds with a large volume per atom in our tests, it missed measured formation enthalpies by 0.06 eV per atom and volumes by 1.7% on average. Its competing phases and elements may have used any of our builds. Put on one zero, their energies agreed within 0.13 meV per atom in nine of ten, but about one magnetic run in fifty ended in another state."}}, "run_times": {"relaxation_and_ground_state": ["r²SCAN+rVV10 single point, 4 runs (spin-polarised): from 7 s (24 atoms, 12 k-points, light settings) to 14 s (12 atoms, 120 k-points) on 16 vCPUs, summing to 39 s.", "r²SCAN+rVV10 single point, 10 runs (spin-polarised): from 8 s (12 atoms, 24 k-points, light settings) to 1.7 min (24 atoms, 72 k-points) on 4 vCPUs, summing to 6.5 min.", "r²SCAN+rVV10 single point (24 atoms, 12 k-points, spin-polarised, light settings): 3 s on one H100 GPU.", "r²SCAN+rVV10 relaxation (12 atoms, 48 k-points, spin-polarised, 6 steps): 5 s on one H100 GPU.", "r²SCAN+rVV10 single point with band energies (24 atoms, 72 k-points, bands at 68 k-points, spin-polarised): 5 s on one H100 GPU.", "r²SCAN+rVV10 single point with band energies (24 atoms, 72 k-points, bands at 11 k-points, spin-polarised): 1.7 min on 4 vCPUs (AMD EPYC).", "Together these used 43 vCPU-minutes and 13 s of an H100."]}}